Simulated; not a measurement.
{"material": "amorphous La₀.₉Si₀.₁O₁.₅₅ on 4H-SiC", "family": "amorphous insulators on GaN and silicon carbide", "design": {"channel": "4H-SiC", "host": "La", "guest": "Si", "share": 0.1, "nitrogen": 0}, "what": "one periodic stack of amorphous La₀.₉Si₀.₁O₁.₅₅ and 4H-SiC(0001), with two interfaces", "formula": "La30C120H24O63Si123", "method": "Quenched from the melt with the learned potential PET-MAD, and partly relaxed in r²SCAN with the channel's inner planes held. The barriers use this stack's line-up, HSE06 edges for the channel, and dielectric-dependent PBE0 edges for the vibrating glass. The channel is two mirrored halves, whose backs are capped with hydrogen and face each other across a gap.", "check_against_measurements": {"summary": "Barriers for holes were compared with 18 photoemission values from three groups, mostly of simple oxides on GaN. A change of insulator within one group's values was 0.63 eV off, against 1.03 eV for predicting no change, but among the metal oxides alone it was hardly better than predicting no change. Barriers for electrons failed the same check (1.6 eV off, no better than no change), and oxynitrides, the interface's own dipole and the other properties are unchecked.", "properties": {"barrier for holes": {"bar": "missed, with an error in a change of 0.63 eV, where 0.5 was allowed and predicting no change gives 1.03", "least_change_taken_as_resolved": "0.65 eV"}}, "failed": {"barrier for electrons": "an error in a change of 1.63 eV, against a bar of 0.50 and 1.60 for predicting no change"}}, "known_limit": "Against 12 measured cases on GaN and SiC, ten of this method's conduction edges were within about 0.8 eV, as often high as low. MgO's was about 3 eV too low, and that of an oxide of Al and Ti 1.5 eV too high. So a change in the barrier for electrons between insulators was no better than predicting none.", "caveats": ["By our own rule, a cell is partly crystallised if its cations' strongest Bragg peak is over half a perfect crystal's. Glassy ones have 0.15 to 0.4 of it, and some lie between.", "The hybrid's gaps of these glasses can miss those of real films by about 2 eV either way. Silica's is 9.9 eV against a measured 8.9 (Afanas'ev and Stesmans, 2000), and MgO's barriers on GaN are 2.3 eV for holes and 0.1 for electrons, against a measured 1.2 and 2.8 (Supardan and colleagues, 2019)."], "quench_ps": 13.8, "partly_crystallised": false, "strongest_bragg_peak_of_the_cations": 0.376, "barriers_ev": {"electrons": -0.027, "holes": 2.328}, "r2scan_gap_at_one_k_point_ev": 2.117, "largest_force_left_ev_angstrom": 0.23, "structure_from_learned_potential": {"lattice_angstrom": [[9.228, 5.328, 0.0], [-9.228, 5.328, 0.0], [0.0, 0.0, 45.859]], "sites_fractional": [["Si", 0.9965, 0.501, 0.5955], ["Si", 0.1708, 0.8324, 0.5973], ["Si", 0.9999, 0.0026, 0.5993], ["Si", 0.1618, 0.3366, 0.5956], ["Si", 0.3295, 0.6643, 0.5953], ["Si", 0.3345, 0.1651, 0.5982], ["Si", 0.4917, 0.4945, 0.5973], ["Si", 0.6662, 0.8305, 0.5995], ["Si", 0.4986, 0.9987, 0.5983], ["Si", 0.6663, 0.3397, 0.5984], ["Si", 0.8354, 0.6706, 0.5983], ["Si", 0.8294, 0.1659, 0.5994], ["C", 0.1648, 0.6654, 0.5823], ["C", 0.3339, 0.0001, 0.5837], ["C", 0.1668, 0.1694, 0.5853], ["C", 0.3297, 0.499, 0.5826], ["C", 0.4995, 0.8315, 0.5848], ["C", 0.4976, 0.3321, 0.5838], ["C", 0.6638, 0.6636, 0.5849], ["C", 0.8318, 0.9994, 0.5851], ["C", 0.665, 0.1689, 0.5851], ["C", 0.8326, 0.5033, 0.5838], ["C", 0.0027, 0.837, 0.5848], ["C", 0.9944, 0.3319, 0.5834], ["Si", 0.1663, 0.6667, 0.5418], ["Si", 0.3337, 0.0004, 0.5427], ["Si", 0.1666, 0.1669, 0.5431], ["Si", 0.3329, 0.4997, 0.5419], ["Si", 0.5004, 0.8333, 0.543], ["Si", 0.4997, 0.3328, 0.5428], ["Si", 0.6663, 0.6663, 0.5433], ["Si", 0.8329, 0.9997, 0.5435], ["Si", 0.6663, 0.1671, 0.5434], ["Si", 0.8329, 0.5006, 0.5426], ["Si", 0.0003, 0.8342, 0.5432], ["Si", 0.9985, 0.3325, 0.5423], ["C", 0.1667, 0.5, 0.5291], ["C", 0.3333, 0.8333, 0.5291], ["C", 0.1667, 1.0, 0.5291], ["C", 0.3333, 0.3333, 0.5291], ["C", 0.5, 0.6667, 0.5291], ["C", 0.5, 0.1667, 0.5291], ["C", 0.6667, 0.5, 0.5291], ["C", 0.8333, 0.8333, 0.5291], ["C", 0.6667, 1.0, 0.5291], ["C", 0.8333, 0.3333, 0.5291], ["C", 0.0, 0.6667, 0.5291], ["C", 0.0, 0.1667, 0.5291], ["Si", 0.1667, 0.5, 0.4878], ["Si", 0.3333, 0.8333, 0.4878], ["Si", 0.1667, 1.0, 0.4878], ["Si", 0.3333, 0.3333, 0.4878], ["Si", 0.5, 0.6667, 0.4878], ["Si", 0.5, 0.1667, 0.4878], ["Si", 0.6667, 0.5, 0.4878], ["Si", 0.8333, 0.8333, 0.4878], ["Si", 0.6667, 1.0, 0.4878], ["Si", 0.8333, 0.3333, 0.4878], ["Si", 0.0, 0.6667, 0.4878], ["Si", 0.0, 0.1667, 0.4878], ["C", 0.1667, 0.6667, 0.474], ["C", 0.3333, 0.0, 0.474], ["C", 0.1667, 0.1667, 0.474], ["C", 0.3333, 0.5, 0.474], ["C", 0.5, 0.8333, 0.474], ["C", 0.5, 0.3333, 0.474], ["C", 0.6667, 0.6667, 0.474], ["C", 0.8333, 0.0, 0.474], ["C", 0.6667, 0.1667, 0.474], ["C", 0.8333, 0.5, 0.474], ["C", 0.0, 0.8333, 0.474], ["C", 0.0, 0.3333, 0.474], ["Si", 0.1667, 0.6667, 0.4328], ["Si", 0.3333, 0.0, 0.4328], ["Si", 0.1667, 0.1667, 0.4328], ["Si", 0.3333, 0.5, 0.4328], ["Si", 0.5, 0.8333, 0.4328], ["Si", 0.5, 0.3333, 0.4328], ["Si", 0.6667, 0.6667, 0.4328], ["Si", 0.8333, 0.0, 0.4328], ["Si", 0.6667, 0.1667, 0.4328], ["Si", 0.8333, 0.5, 0.4328], ["Si", 0.0, 0.8333, 0.4328], ["Si", 0.0, 0.3333, 0.4328], ["C", 1.0, 0.5, 0.4193], ["C", 0.1667, 0.8333, 0.4193], ["C", 0.0, 0.0, 0.4193], ["C", 0.1667, 0.3333, 0.4193], ["C", 0.3333, 0.6667, 0.4193], ["C", 0.3333, 0.1667, 0.4193], ["C", 0.5, 0.5, 0.4193], ["C", 0.6667, 0.8333, 0.4193], ["C", 0.5, 1.0, 0.4193], ["C", 0.6667, 0.3333, 0.4193], ["C", 0.8333, 0.6667, 0.4193], ["C", 0.8333, 0.1667, 0.4193], ["Si", 1.0, 0.5, 0.378], ["Si", 0.1667, 0.8333, 0.378], ["Si", 0.0, 0.0, 0.378], ["Si", 0.1667, 0.3333, 0.378], ["Si", 0.3333, 0.6667, 0.378], ["Si", 0.3333, 0.1667, 0.378], ["Si", 0.5, 0.5, 0.378], ["Si", 0.6667, 0.8333, 0.378], ["Si", 0.5, 1.0, 0.378], ["Si", 0.6667, 0.3333, 0.378], ["Si", 0.8333, 0.6667, 0.378], ["Si", 0.8333, 0.1667, 0.378], ["C", 0.1667, 0.6667, 0.3642], ["C", 0.3333, 0.0, 0.3642], ["C", 0.1667, 0.1667, 0.3642], ["C", 0.3333, 0.5, 0.3642], ["C", 0.5, 0.8333, 0.3642], ["C", 0.5, 0.3333, 0.3642], ["C", 0.6667, 0.6667, 0.3642], ["C", 0.8333, 0.0, 0.3642], ["C", 0.6667, 0.1667, 0.3642], ["C", 0.8333, 0.5, 0.3642], ["C", 0.0, 0.8333, 0.3642], ["C", 0.0, 0.3333, 0.3642], ["H", 0.1667, 0.6667, 0.3409], ["H", 0.3333, 0.0, 0.3409], ["H", 0.1667, 0.1667, 0.3409], ["H", 0.3333, 0.5, 0.3409], ["H", 0.5, 0.8333, 0.3409], ["H", 0.5, 0.3333, 0.3409], ["H", 0.6667, 0.6667, 0.3409], ["H", 0.8333, 0.0, 0.3409], ["H", 0.6667, 0.1667, 0.3409], ["H", 0.8333, 0.5, 0.3409], ["H", 0.0, 0.8333, 0.3409], ["H", 0.0, 0.3333, 0.3409], ["Si", 0.0039, 0.5022, 0.998], ["Si", 0.1644, 0.8338, 0.9992], ["Si", 0.0004, 0.0068, 0.0009], ["Si", 0.17, 0.3371, 0.0014], ["Si", 0.3387, 0.6658, 0.9996], ["Si", 0.3271, 0.1622, 0.0026], ["Si", 0.4933, 0.4881, 0.0008], ["Si", 0.6682, 0.8413, 0.0004], ["Si", 0.4942, 0.9986, 0.9994], ["Si", 0.6631, 0.3308, 0.9986], ["Si", 0.8303, 0.668, 0.9984], ["Si", 0.835, 0.1704, 0.9993], ["C", 0.1692, 0.6679, 0.0123], ["C", 0.3297, 0.9964, 0.0144], ["C", 0.1653, 0.169, 0.0154], ["C", 0.3355, 0.5011, 0.0148], ["C", 0.4998, 0.8356, 0.0136], ["C", 0.499, 0.3279, 0.0147], ["C", 0.6628, 0.666, 0.012], ["C", 0.8337, 0.0043, 0.0142], ["C", 0.6648, 0.1656, 0.0124], ["C", 0.833, 0.5007, 0.0115], ["C", 0.9974, 0.8343, 0.0127], ["C", 0.0003, 0.336, 0.0133], ["Si", 0.1671, 0.6667, 0.0542], ["Si", 0.3327, 0.9988, 0.0552], ["Si", 0.1661, 0.167, 0.0557], ["Si", 0.3339, 0.5005, 0.0554], ["Si", 0.4998, 0.8338, 0.0548], ["Si", 0.5003, 0.3325, 0.0553], ["Si", 0.6661, 0.6666, 0.0543], ["Si", 0.8333, 0.0011, 0.0551], ["Si", 0.6663, 0.1665, 0.0543], ["Si", 0.8334, 0.5001, 0.0539], ["Si", 0.9994, 0.8332, 0.0545], ["Si", 0.9997, 0.3339, 0.0546], ["C", 0.1667, 0.5, 0.0685], ["C", 0.3333, 0.8333, 0.0685], ["C", 0.1667, 1.0, 0.0685], ["C", 0.3333, 0.3333, 0.0685], ["C", 0.5, 0.6667, 0.0685], ["C", 0.5, 0.1667, 0.0685], ["C", 0.6667, 0.5, 0.0685], ["C", 0.8333, 0.8333, 0.0685], ["C", 0.6667, 1.0, 0.0685], ["C", 0.8333, 0.3333, 0.0685], ["C", 0.0, 0.6667, 0.0685], ["C", 0.0, 0.1667, 0.0685], ["Si", 0.1667, 0.5, 0.1098], ["Si", 0.3333, 0.8333, 0.1098], ["Si", 0.1667, 1.0, 0.1098], ["Si", 0.3333, 0.3333, 0.1098], ["Si", 0.5, 0.6667, 0.1098], ["Si", 0.5, 0.1667, 0.1098], ["Si", 0.6667, 0.5, 0.1098], ["Si", 0.8333, 0.8333, 0.1098], ["Si", 0.6667, 1.0, 0.1098], ["Si", 0.8333, 0.3333, 0.1098], ["Si", 0.0, 0.6667, 0.1098], ["Si", 0.0, 0.1667, 0.1098], ["C", 0.1667, 0.6667, 0.1236], ["C", 0.3333, 0.0, 0.1236], ["C", 0.1667, 0.1667, 0.1236], ["C", 0.3333, 0.5, 0.1236], ["C", 0.5, 0.8333, 0.1236], ["C", 0.5, 0.3333, 0.1236], ["C", 0.6667, 0.6667, 0.1236], ["C", 0.8333, 0.0, 0.1236], ["C", 0.6667, 0.1667, 0.1236], ["C", 0.8333, 0.5, 0.1236], ["C", 0.0, 0.8333, 0.1236], ["C", 0.0, 0.3333, 0.1236], ["Si", 0.1667, 0.6667, 0.1647], ["Si", 0.3333, 0.0, 0.1647], ["Si", 0.1667, 0.1667, 0.1647], ["Si", 0.3333, 0.5, 0.1647], ["Si", 0.5, 0.8333, 0.1647], ["Si", 0.5, 0.3333, 0.1647], ["Si", 0.6667, 0.6667, 0.1647], ["Si", 0.8333, 0.0, 0.1647], ["Si", 0.6667, 0.1667, 0.1647], ["Si", 0.8333, 0.5, 0.1647], ["Si", 0.0, 0.8333, 0.1647], ["Si", 0.0, 0.3333, 0.1647], ["C", 1.0, 0.5, 0.1783], ["C", 0.1667, 0.8333, 0.1783], ["C", 0.0, 0.0, 0.1783], ["C", 0.1667, 0.3333, 0.1783], ["C", 0.3333, 0.6667, 0.1783], ["C", 0.3333, 0.1667, 0.1783], ["C", 0.5, 0.5, 0.1783], ["C", 0.6667, 0.8333, 0.1783], ["C", 0.5, 1.0, 0.1783], ["C", 0.6667, 0.3333, 0.1783], ["C", 0.8333, 0.6667, 0.1783], ["C", 0.8333, 0.1667, 0.1783], ["Si", 1.0, 0.5, 0.2196], ["Si", 0.1667, 0.8333, 0.2196], ["Si", 0.0, 0.0, 0.2196], ["Si", 0.1667, 0.3333, 0.2196], ["Si", 0.3333, 0.6667, 0.2196], ["Si", 0.3333, 0.1667, 0.2196], ["Si", 0.5, 0.5, 0.2196], ["Si", 0.6667, 0.8333, 0.2196], ["Si", 0.5, 1.0, 0.2196], ["Si", 0.6667, 0.3333, 0.2196], ["Si", 0.8333, 0.6667, 0.2196], ["Si", 0.8333, 0.1667, 0.2196], ["C", 0.1667, 0.6667, 0.2334], ["C", 0.3333, 0.0, 0.2334], ["C", 0.1667, 0.1667, 0.2334], ["C", 0.3333, 0.5, 0.2334], ["C", 0.5, 0.8333, 0.2334], ["C", 0.5, 0.3333, 0.2334], ["C", 0.6667, 0.6667, 0.2334], ["C", 0.8333, 0.0, 0.2334], ["C", 0.6667, 0.1667, 0.2334], ["C", 0.8333, 0.5, 0.2334], ["C", 0.0, 0.8333, 0.2334], ["C", 0.0, 0.3333, 0.2334], ["H", 0.1667, 0.6667, 0.2567], ["H", 0.3333, 0.0, 0.2567], ["H", 0.1667, 0.1667, 0.2567], ["H", 0.3333, 0.5, 0.2567], ["H", 0.5, 0.8333, 0.2567], ["H", 0.5, 0.3333, 0.2567], ["H", 0.6667, 0.6667, 0.2567], ["H", 0.8333, 0.0, 0.2567], ["H", 0.6667, 0.1667, 0.2567], ["H", 0.8333, 0.5, 0.2567], ["H", 0.0, 0.8333, 0.2567], ["H", 0.0, 0.3333, 0.2567], ["La", 0.0013, 0.878, 0.9309], ["O", 0.0968, 0.4935, 0.759], ["O", 0.6908, 0.2976, 0.7117], ["O", 0.5808, 0.2112, 0.8366], ["La", 0.0492, 0.8457, 0.6657], ["O", 0.655, 0.3253, 0.9623], ["La", 0.0463, 0.2287, 0.9315], ["O", 0.1253, 0.2336, 0.8159], ["O", 0.0118, 0.5082, 0.9619], ["La", 0.0516, 0.7283, 0.8497], ["O", 0.5362, 0.184, 0.7699], ["O", 0.3364, 0.1595, 0.634], ["O", 0.4636, 0.478, 0.6325], ["O", 0.8835, 0.6738, 0.7003], ["O", 0.7006, 0.0065, 0.8487], ["O", 0.3935, 0.5599, 0.7946], ["La", 0.4496, 0.9678, 0.8546], ["La", 0.2165, 0.0176, 0.7336], ["O", 0.576, 0.4539, 0.802], ["La", 0.0847, 0.2681, 0.7606], ["O", 0.418, 0.998, 0.903], ["O", 0.4582, 0.3387, 0.6898], ["O", 0.1857, 0.1138, 0.9117], ["O", 0.0001, 0.998, 0.7669], ["La", 0.9405, 0.4699, 0.7165], ["O", 0.7405, 0.8928, 0.7273], ["O", 0.9323, 0.8774, 0.848], ["O", 0.6948, 0.7451, 0.7927], ["La", 0.6153, 0.4317, 0.8583], ["La", 0.659, 0.0294, 0.9297], ["Si", 0.1502, 0.506, 0.6455], ["O", 0.8043, 0.507, 0.7566], ["O", 0.4807, 0.4571, 0.9656], ["O", 0.301, 0.957, 0.6919], ["O", 0.4606, 0.7898, 0.7379], ["O", 0.669, 0.8249, 0.6352], ["La", 0.8429, 0.2562, 0.86], ["La", 0.3618, 0.1972, 0.8051], ["O", 0.4955, 0.9896, 0.6336], ["La", 0.2714, 0.7041, 0.7742], ["O", 0.1863, 0.8213, 0.6323], ["La", 0.6429, 0.5801, 0.665], ["La", 0.5488, 0.3785, 0.738], ["O", 0.1532, 0.361, 0.6326], ["O", 0.1577, 0.5268, 0.68], ["O", 0.592, 0.6161, 0.7365], ["La", 0.3938, 0.8156, 0.6725], ["O", 0.5129, 0.7882, 0.9041], ["La", 0.8643, 0.9906, 0.8052], ["La", 0.7591, 0.3505, 0.7942], ["O", 0.8442, 0.6808, 0.6339], ["La", 0.2411, 0.2483, 0.6664], ["O", 0.303, 0.6393, 0.6316], ["La", 0.8407, 0.4888, 0.9304], ["La", 0.1294, 0.1118, 0.8638], ["La", 0.279, 0.7658, 0.9299], ["Si", 0.5559, 0.5984, 0.8047], ["La", 0.4321, 0.1954, 0.9305], ["O", 0.3586, 0.6658, 0.964], ["O", 0.3079, 0.1447, 0.9677], ["O", 0.6972, 0.5895, 0.8997], ["O", 0.6731, 0.8599, 0.9646], ["O", 0.8403, 0.1756, 0.9632], ["O", 0.3023, 0.2443, 0.7574], ["O", 0.0753, 0.3161, 0.876], ["O", 0.8237, 0.6711, 0.9617], ["O", 0.0828, 0.0512, 0.696], ["La", 0.5506, 0.1843, 0.6672], ["O", 0.9203, 0.2407, 0.7232], ["O", 0.6684, 0.3624, 0.6336], ["O", 0.0021, 0.0233, 0.9655], ["O", 0.8625, 0.4807, 0.841], ["O", 0.8354, 0.1786, 0.7857], ["O", 0.0099, 0.5042, 0.6317], ["O", 0.0081, 0.0129, 0.6353], ["O", 0.6152, 0.0186, 0.689], ["La", 0.8578, 0.7513, 0.7477], ["O", 0.0579, 0.7083, 0.9003], ["O", 0.2505, 0.7005, 0.8346], ["O", 0.1827, 0.3479, 0.9664], ["O", 0.7381, 0.2713, 0.9012], ["O", 0.139, 0.8056, 0.7581], ["O", 0.4802, 0.9944, 0.9631], ["O", 0.1582, 0.8345, 0.963], ["O", 0.5476, 0.6132, 0.8409], ["La", 0.5729, 0.6505, 0.9389], ["O", 0.5469, 0.7189, 0.6888], ["Si", 0.5782, 0.7513, 0.7236], ["La", 0.2665, 0.4718, 0.8414], ["La", 0.7104, 0.816, 0.8727], ["O", 0.2505, 0.9907, 0.8391], ["O", 0.3661, 0.3142, 0.8535], ["La", 0.6796, 0.0919, 0.7372], ["La", 0.8094, 0.0069, 0.6698], ["O", 0.861, 0.9898, 0.9071], ["O", 0.83, 0.1657, 0.6349]]}, "structure_after_r2scan": {"lattice_angstrom": [[9.228, 5.328, 0.0], [-9.228, 5.328, 0.0], [0.0, 0.0, 45.859]], "sites_fractional": [["Si", 0.9974, 0.5, 0.5955], ["Si", 0.171, 0.8313, 0.5968], ["Si", 0.001, 0.0027, 0.5995], ["Si", 0.1621, 0.3347, 0.5953], ["Si", 0.3293, 0.6632, 0.5944], ["Si", 0.335, 0.1641, 0.5981], ["Si", 0.4919, 0.4942, 0.5973], ["Si", 0.6653, 0.8305, 0.6004], ["Si", 0.4983, 0.9982, 0.5976], ["Si", 0.6671, 0.3407, 0.5981], ["Si", 0.8385, 0.6716, 0.5986], ["Si", 0.829, 0.1672, 0.5991], ["C", 0.1646, 0.6646, 0.582], ["C", 0.3337, 0.9995, 0.5834], ["C", 0.1674, 0.1684, 0.5852], ["C", 0.3303, 0.4981, 0.5824], ["C", 0.4996, 0.831, 0.5846], ["C", 0.4978, 0.3321, 0.5837], ["C", 0.665, 0.6641, 0.5857], ["C", 0.8318, 0.9994, 0.5857], ["C", 0.6647, 0.1691, 0.5849], ["C", 0.834, 0.5037, 0.5839], ["C", 0.0036, 0.8373, 0.5848], ["C", 0.9952, 0.3315, 0.5832], ["Si", 0.1661, 0.6664, 0.5417], ["Si", 0.3336, 0.0002, 0.5426], ["Si", 0.1667, 0.1667, 0.543], ["Si", 0.333, 0.4994, 0.5418], ["Si", 0.5005, 0.833, 0.5429], ["Si", 0.4996, 0.3327, 0.5428], ["Si", 0.6666, 0.6662, 0.5436], ["Si", 0.8328, 0.9995, 0.5437], ["Si", 0.6662, 0.1672, 0.5433], ["Si", 0.8333, 0.5008, 0.5427], ["Si", 0.0005, 0.8343, 0.5432], ["Si", 0.9985, 0.3324, 0.5423], ["C", 0.1667, 0.5, 0.5291], ["C", 0.3333, 0.8333, 0.5291], ["C", 0.1667, 1.0, 0.5291], ["C", 0.3333, 0.3333, 0.5291], ["C", 0.5, 0.6667, 0.5291], ["C", 0.5, 0.1667, 0.5291], ["C", 0.6667, 0.5, 0.5291], ["C", 0.8333, 0.8333, 0.5291], ["C", 0.6667, 1.0, 0.5291], ["C", 0.8333, 0.3333, 0.5291], ["C", 0.0, 0.6667, 0.5291], ["C", 0.0, 0.1667, 0.5291], ["Si", 0.1667, 0.5, 0.4878], ["Si", 0.3333, 0.8333, 0.4878], ["Si", 0.1667, 1.0, 0.4878], ["Si", 0.3333, 0.3333, 0.4878], ["Si", 0.5, 0.6667, 0.4878], ["Si", 0.5, 0.1667, 0.4878], ["Si", 0.6667, 0.5, 0.4878], ["Si", 0.8333, 0.8333, 0.4878], ["Si", 0.6667, 1.0, 0.4878], ["Si", 0.8333, 0.3333, 0.4878], ["Si", 0.0, 0.6667, 0.4878], ["Si", 0.0, 0.1667, 0.4878], ["C", 0.1667, 0.6667, 0.474], ["C", 0.3333, 0.0, 0.474], ["C", 0.1667, 0.1667, 0.474], ["C", 0.3333, 0.5, 0.474], ["C", 0.5, 0.8333, 0.474], ["C", 0.5, 0.3333, 0.474], ["C", 0.6667, 0.6667, 0.474], ["C", 0.8333, 0.0, 0.474], ["C", 0.6667, 0.1667, 0.474], ["C", 0.8333, 0.5, 0.474], ["C", 0.0, 0.8333, 0.474], ["C", 0.0, 0.3333, 0.474], ["Si", 0.1667, 0.6667, 0.4328], ["Si", 0.3333, 0.0, 0.4328], ["Si", 0.1667, 0.1667, 0.4328], ["Si", 0.3333, 0.5, 0.4328], ["Si", 0.5, 0.8333, 0.4328], ["Si", 0.5, 0.3333, 0.4328], ["Si", 0.6667, 0.6667, 0.4328], ["Si", 0.8333, 0.0, 0.4328], ["Si", 0.6667, 0.1667, 0.4328], ["Si", 0.8333, 0.5, 0.4328], ["Si", 0.0, 0.8333, 0.4328], ["Si", 0.0, 0.3333, 0.4328], ["C", 1.0, 0.5, 0.4193], ["C", 0.1667, 0.8333, 0.4193], ["C", 0.0, 0.0, 0.4193], ["C", 0.1667, 0.3333, 0.4193], ["C", 0.3333, 0.6667, 0.4193], ["C", 0.3333, 0.1667, 0.4193], ["C", 0.5, 0.5, 0.4193], ["C", 0.6667, 0.8333, 0.4193], ["C", 0.5, 1.0, 0.4193], ["C", 0.6667, 0.3333, 0.4193], ["C", 0.8333, 0.6667, 0.4193], ["C", 0.8333, 0.1667, 0.4193], ["Si", 1.0, 0.5, 0.378], ["Si", 0.1667, 0.8333, 0.378], ["Si", 0.0, 0.0, 0.378], ["Si", 0.1667, 0.3333, 0.378], ["Si", 0.3333, 0.6667, 0.378], ["Si", 0.3333, 0.1667, 0.378], ["Si", 0.5, 0.5, 0.378], ["Si", 0.6667, 0.8333, 0.378], ["Si", 0.5, 1.0, 0.378], ["Si", 0.6667, 0.3333, 0.378], ["Si", 0.8333, 0.6667, 0.378], ["Si", 0.8333, 0.1667, 0.378], ["C", 0.1667, 0.6667, 0.3642], ["C", 0.3333, 0.0, 0.3642], ["C", 0.1667, 0.1667, 0.3642], ["C", 0.3333, 0.5, 0.3642], ["C", 0.5, 0.8333, 0.3642], ["C", 0.5, 0.3333, 0.3642], ["C", 0.6667, 0.6667, 0.3642], ["C", 0.8333, 0.0, 0.3642], ["C", 0.6667, 0.1667, 0.3642], ["C", 0.8333, 0.5, 0.3642], ["C", 0.0, 0.8333, 0.3642], ["C", 0.0, 0.3333, 0.3642], ["H", 0.1667, 0.6667, 0.3409], ["H", 0.3333, 0.0, 0.3409], ["H", 0.1667, 0.1667, 0.3409], ["H", 0.3333, 0.5, 0.3409], ["H", 0.5, 0.8333, 0.3409], ["H", 0.5, 0.3333, 0.3409], ["H", 0.6667, 0.6667, 0.3409], ["H", 0.8333, 0.0, 0.3409], ["H", 0.6667, 0.1667, 0.3409], ["H", 0.8333, 0.5, 0.3409], ["H", 0.0, 0.8333, 0.3409], ["H", 0.0, 0.3333, 0.3409], ["Si", 0.0063, 0.5018, 0.9985], ["Si", 0.1681, 0.8336, 0.9995], ["Si", 0.0022, 0.0058, 0.001], ["Si", 0.1713, 0.3368, 0.0018], ["Si", 0.3408, 0.6654, 0.9997], ["Si", 0.3288, 0.1624, 0.0027], ["Si", 0.4945, 0.488, 0.001], ["Si", 0.67, 0.8394, 0.0002], ["Si", 0.4978, 0.9993, 0.9993], ["Si", 0.6663, 0.3311, 0.9989], ["Si", 0.8325, 0.667, 0.9982], ["Si", 0.8377, 0.1698, 0.9992], ["C", 0.1715, 0.6677, 0.0125], ["C", 0.3326, 0.9971, 0.0143], ["C", 0.1667, 0.1684, 0.0154], ["C", 0.3369, 0.5008, 0.015], ["C", 0.5021, 0.8356, 0.0135], ["C", 0.5008, 0.328, 0.0146], ["C", 0.6649, 0.6653, 0.0119], ["C", 0.8351, 0.0029, 0.0141], ["C", 0.6676, 0.1659, 0.0125], ["C", 0.8352, 0.5007, 0.0117], ["C", 0.9999, 0.8338, 0.0124], ["C", 0.0018, 0.3354, 0.0136], ["Si", 0.1677, 0.6667, 0.0543], ["Si", 0.3332, 0.9988, 0.0551], ["Si", 0.1663, 0.1669, 0.0557], ["Si", 0.334, 0.5004, 0.0554], ["Si", 0.5002, 0.8339, 0.0547], ["Si", 0.5004, 0.3323, 0.0553], ["Si", 0.6662, 0.6663, 0.0542], ["Si", 0.8335, 0.0008, 0.055], ["Si", 0.6667, 0.1663, 0.0543], ["Si", 0.8337, 0.5, 0.054], ["Si", 0.9998, 0.8331, 0.0544], ["Si", 0.9999, 0.3336, 0.0547], ["C", 0.1667, 0.5, 0.0685], ["C", 0.3333, 0.8333, 0.0685], ["C", 0.1667, 1.0, 0.0685], ["C", 0.3333, 0.3333, 0.0685], ["C", 0.5, 0.6667, 0.0685], ["C", 0.5, 0.1667, 0.0685], ["C", 0.6667, 0.5, 0.0685], ["C", 0.8333, 0.8333, 0.0685], ["C", 0.6667, 1.0, 0.0685], ["C", 0.8333, 0.3333, 0.0685], ["C", 0.0, 0.6667, 0.0685], ["C", 0.0, 0.1667, 0.0685], ["Si", 0.1667, 0.5, 0.1098], ["Si", 0.3333, 0.8333, 0.1098], ["Si", 0.1667, 1.0, 0.1098], ["Si", 0.3333, 0.3333, 0.1098], ["Si", 0.5, 0.6667, 0.1098], ["Si", 0.5, 0.1667, 0.1098], ["Si", 0.6667, 0.5, 0.1098], ["Si", 0.8333, 0.8333, 0.1098], ["Si", 0.6667, 1.0, 0.1098], ["Si", 0.8333, 0.3333, 0.1098], ["Si", 0.0, 0.6667, 0.1098], ["Si", 0.0, 0.1667, 0.1098], ["C", 0.1667, 0.6667, 0.1236], ["C", 0.3333, 0.0, 0.1236], ["C", 0.1667, 0.1667, 0.1236], ["C", 0.3333, 0.5, 0.1236], ["C", 0.5, 0.8333, 0.1236], ["C", 0.5, 0.3333, 0.1236], ["C", 0.6667, 0.6667, 0.1236], ["C", 0.8333, 0.0, 0.1236], ["C", 0.6667, 0.1667, 0.1236], ["C", 0.8333, 0.5, 0.1236], ["C", 0.0, 0.8333, 0.1236], ["C", 0.0, 0.3333, 0.1236], ["Si", 0.1667, 0.6667, 0.1647], ["Si", 0.3333, 0.0, 0.1647], ["Si", 0.1667, 0.1667, 0.1647], ["Si", 0.3333, 0.5, 0.1647], ["Si", 0.5, 0.8333, 0.1647], ["Si", 0.5, 0.3333, 0.1647], ["Si", 0.6667, 0.6667, 0.1647], ["Si", 0.8333, 0.0, 0.1647], ["Si", 0.6667, 0.1667, 0.1647], ["Si", 0.8333, 0.5, 0.1647], ["Si", 0.0, 0.8333, 0.1647], ["Si", 0.0, 0.3333, 0.1647], ["C", 1.0, 0.5, 0.1783], ["C", 0.1667, 0.8333, 0.1783], ["C", 0.0, 0.0, 0.1783], ["C", 0.1667, 0.3333, 0.1783], ["C", 0.3333, 0.6667, 0.1783], ["C", 0.3333, 0.1667, 0.1783], ["C", 0.5, 0.5, 0.1783], ["C", 0.6667, 0.8333, 0.1783], ["C", 0.5, 1.0, 0.1783], ["C", 0.6667, 0.3333, 0.1783], ["C", 0.8333, 0.6667, 0.1783], ["C", 0.8333, 0.1667, 0.1783], ["Si", 1.0, 0.5, 0.2196], ["Si", 0.1667, 0.8333, 0.2196], ["Si", 0.0, 0.0, 0.2196], ["Si", 0.1667, 0.3333, 0.2196], ["Si", 0.3333, 0.6667, 0.2196], ["Si", 0.3333, 0.1667, 0.2196], ["Si", 0.5, 0.5, 0.2196], ["Si", 0.6667, 0.8333, 0.2196], ["Si", 0.5, 1.0, 0.2196], ["Si", 0.6667, 0.3333, 0.2196], ["Si", 0.8333, 0.6667, 0.2196], ["Si", 0.8333, 0.1667, 0.2196], ["C", 0.1667, 0.6667, 0.2334], ["C", 0.3333, 0.0, 0.2334], ["C", 0.1667, 0.1667, 0.2334], ["C", 0.3333, 0.5, 0.2334], ["C", 0.5, 0.8333, 0.2334], ["C", 0.5, 0.3333, 0.2334], ["C", 0.6667, 0.6667, 0.2334], ["C", 0.8333, 0.0, 0.2334], ["C", 0.6667, 0.1667, 0.2334], ["C", 0.8333, 0.5, 0.2334], ["C", 0.0, 0.8333, 0.2334], ["C", 0.0, 0.3333, 0.2334], ["H", 0.1667, 0.6667, 0.2567], ["H", 0.3333, 0.0, 0.2567], ["H", 0.1667, 0.1667, 0.2567], ["H", 0.3333, 0.5, 0.2567], ["H", 0.5, 0.8333, 0.2567], ["H", 0.5, 0.3333, 0.2567], ["H", 0.6667, 0.6667, 0.2567], ["H", 0.8333, 0.0, 0.2567], ["H", 0.6667, 0.1667, 0.2567], ["H", 0.8333, 0.5, 0.2567], ["H", 0.0, 0.8333, 0.2567], ["H", 0.0, 0.3333, 0.2567], ["La", 0.0125, 0.8772, 0.9321], ["O", 0.1129, 0.4544, 0.7516], ["O", 0.6998, 0.2892, 0.7111], ["O", 0.5909, 0.1903, 0.8342], ["La", 0.0698, 0.8581, 0.666], ["O", 0.661, 0.3268, 0.9625], ["La", 0.0608, 0.2299, 0.9314], ["O", 0.0684, 0.2111, 0.8296], ["O", 0.0164, 0.5081, 0.9625], ["La", 0.0685, 0.712, 0.8489], ["O", 0.5542, 0.1658, 0.7687], ["O", 0.338, 0.1573, 0.6341], ["O", 0.4643, 0.4778, 0.6328], ["O", 0.9366, 0.6859, 0.7034], ["O", 0.7208, 0.9945, 0.8458], ["O", 0.4149, 0.5452, 0.7957], ["La", 0.4719, 0.9544, 0.8553], ["La", 0.2394, 0.9924, 0.7346], ["O", 0.5967, 0.4373, 0.8014], ["La", 0.075, 0.2128, 0.7452], ["O", 0.4359, 0.9974, 0.9023], ["O", 0.4813, 0.3471, 0.6891], ["O", 0.1983, 0.1108, 0.9115], ["O", 0.0221, 0.9819, 0.7679], ["La", 0.954, 0.4594, 0.7143], ["O", 0.7649, 0.8864, 0.724], ["O", 0.9502, 0.8609, 0.8479], ["O", 0.7169, 0.7297, 0.7941], ["La", 0.632, 0.4112, 0.8577], ["La", 0.6715, 0.0258, 0.9298], ["Si", 0.1518, 0.5013, 0.645], ["O", 0.8263, 0.4903, 0.7575], ["O", 0.4826, 0.4569, 0.9656], ["O", 0.3158, 0.9474, 0.6914], ["O", 0.4947, 0.7883, 0.7416], ["O", 0.6633, 0.8239, 0.6363], ["La", 0.8867, 0.2483, 0.8617], ["La", 0.3895, 0.1742, 0.8038], ["O", 0.4952, 0.989, 0.6329], ["La", 0.2821, 0.6608, 0.7729], ["O", 0.1864, 0.8188, 0.6318], ["La", 0.6505, 0.5802, 0.6634], ["La", 0.5625, 0.3686, 0.7382], ["O", 0.1533, 0.3556, 0.6324], ["O", 0.1674, 0.5197, 0.6794], ["O", 0.623, 0.612, 0.7362], ["La", 0.4132, 0.8078, 0.6699], ["O", 0.5296, 0.7847, 0.9019], ["La", 0.8782, 0.9883, 0.805], ["La", 0.7825, 0.3292, 0.7934], ["O", 0.8541, 0.6861, 0.6344], ["La", 0.2646, 0.2652, 0.6665], ["O", 0.3022, 0.6347, 0.6307], ["La", 0.8496, 0.4813, 0.9303], ["La", 0.1508, 0.0893, 0.8633], ["La", 0.289, 0.7663, 0.9302], ["Si", 0.5768, 0.5819, 0.8056], ["La", 0.4429, 0.1902, 0.9324], ["O", 0.3628, 0.6658, 0.964], ["O", 0.3085, 0.1445, 0.9677], ["O", 0.6966, 0.5645, 0.8998], ["O", 0.677, 0.8535, 0.9642], ["O", 0.8458, 0.1752, 0.9632], ["O", 0.3194, 0.2223, 0.7568], ["O", 0.1138, 0.3618, 0.8835], ["O", 0.8281, 0.6693, 0.9615], ["O", 0.119, 0.078, 0.7003], ["La", 0.5631, 0.1823, 0.6658], ["O", 0.9203, 0.212, 0.7104], ["O", 0.6702, 0.3661, 0.6333], ["O", 0.0041, 0.0208, 0.9654], ["O", 0.8783, 0.4597, 0.8397], ["O", 0.8487, 0.1547, 0.7755], ["O", 0.0119, 0.5012, 0.6318], ["O", 0.012, 0.0139, 0.6357], ["O", 0.6212, 0.008, 0.6871], ["La", 0.8802, 0.736, 0.7502], ["O", 0.0722, 0.7114, 0.9004], ["O", 0.2606, 0.6737, 0.8328], ["O", 0.1857, 0.3503, 0.9668], ["O", 0.764, 0.2633, 0.901], ["O", 0.165, 0.7849, 0.7609], ["O", 0.4875, 0.997, 0.9629], ["O", 0.1668, 0.8336, 0.9631], ["O", 0.5703, 0.5949, 0.8419], ["La", 0.5812, 0.6435, 0.9384], ["O", 0.5409, 0.696, 0.6908], ["Si", 0.6011, 0.7438, 0.7238], ["La", 0.2828, 0.4631, 0.8443], ["La", 0.7294, 0.8067, 0.8719], ["O", 0.2685, 0.9702, 0.8385], ["O", 0.3758, 0.2929, 0.8494], ["La", 0.677, 0.0707, 0.7352], ["La", 0.8357, 0.03, 0.6696], ["O", 0.877, 0.9977, 0.904], ["O", 0.827, 0.1729, 0.6346]]}, "definitions": "The barrier for holes is the channel's valence edge less the insulator's, and that for electrons is the insulator's conduction edge less the channel's. By our own rule, the glass's valence edge passes over one filled level for every 20 anions, which in oxides usually puts it 0.2 to 0.7 eV under the highest, and with nitrogen can put it further. Its conduction edge passes over up to as many empty levels that are spread over fewer than ten atoms.", "run_times": ["r²SCAN and HSE06 on the channel's crystal (8 atoms): 8 s on 16 vCPUs (Intel Xeon).", "melt, quench and vibrations of the glass with PET-MAD, 6 runs (97 atoms): 786 to 857 s each on 4 vCPUs (Intel Xeon).", "r²SCAN relaxation of the glass in the DFT code, 6 runs (97 atoms): 129 to 767 s each on 16 vCPUs (AMD EPYC, Intel Xeon).", "levels of the glass in the DFT code, once with HSE06 and twice with dielectric-dependent PBE0, 6 runs (97 atoms): 252 to 488 s each on 16 vCPUs (AMD EPYC, Intel Xeon).", "melt and quench of the insulator on the channel with PET-MAD, 10 runs (264 atoms): 688 to 2,814 s each on 16 vCPUs (AMD EPYC, Intel Xeon).", "r²SCAN relaxation of the stack in the DFT code, 10 runs (360 atoms): 209 to 677 s each on 16 vCPUs (Intel Xeon)."]}